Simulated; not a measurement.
{"formula": "B6O", "space_group": "R-3m", "property": "the elastic constants, and the bulk, shear and Young's moduli", "method": {"name": "small strains, starting from the crystal as relaxed in r²SCAN+rVV10", "program": "our DFT code", "run_in": "r²SCAN+rVV10", "as_run": ["Our DFT code strained the relaxed crystal, in r²SCAN+rVV10."], "in_general": "The cell is strained slightly along each independent direction, its atoms are relaxed, and the elastic constants are read from the stresses, in the ground state's own method and magnetic order. The moduli are Hill's means for a dense polycrystal at 0 K. They say how a perfect crystal gives at first, and nothing of when it yields or breaks. Our DFT code, VASP or ABINIT gives the forces and stresses, and our own scripts fit the constants to them. Outside our DFT code they also relax the atoms, and they correct VASP's stress for its cutoff."}, "notes": ["Our DFT code strained the relaxed crystal, in r²SCAN+rVV10."], "values": {"bulk_modulus_in_GPa": 238, "shear_modulus_in_GPa": 219, "Young's_modulus_in_GPa": 503}, "structure": {"cell": {"a": 5.368, "c": 12.263}, "sites": [["B", "18h", 0.1105, 0.8895, 0.3874], ["B", "18h", 0.158, 0.842, 0.1403], ["O", "6c", 0, 0, 0.1215]], "relaxed_in": "r²SCAN+rVV10", "starting_structure": "a measured one from the Crystallography Open Database"}, "notes_on_the_results": {"notes": ["Elastic constants in GPa (atoms relaxed under strains of about 1%, x along a and y in the plane of a and b): C₁₁ = 618, C₁₂ = 129, C₁₃ = 49.6, C₃₃ = 485, C₄₄ = 187, C₁₄ = 25.1.", "A polycrystal, by Hill's mean: bulk modulus 238 GPa, shear modulus 219 GPa, Young's modulus 503 GPa, Poisson's ratio 0.15."]}, "run_times": {"this_calculation": ["Our DFT code, r²SCAN+rVV10 relaxation in a fixed cell for the elastic constants, 4 runs (14 atoms, 6×6×6 k-mesh, 4 steps): 5 to 6 s each on 16 vCPUs (AMD EPYC), summing to 21 s."]}}